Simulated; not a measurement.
{"formula": "LaAlGe2O7", "space_group": "P2_1/c", "property": "Bader charges", "method": {"name": "r²SCAN, with Bader's analysis of the density", "program": "our DFT code", "known_error": "In our tests on over 100 crystals, our DFT code's and VASP's mean charges of an element differed by 0.01 e in the median, and by about 0.3 e at most, in perchlorates, where our DFT code's match a calculation with all the electrons."}, "notes": ["Sites are numbered by element in the order of the structure's list, and are given only where an element's atoms differ by 0.05 e or more.", "A Bader charge is not an oxidation state: in a salt it's usually smaller, and in an alloy it also counts how the atoms share the space.", "Our own script averages the atoms' charges, and gives any maximum of the density on a bond between two like atoms of a non-metal or metalloid to those atoms.", "The remaining notes are on the crystal's structure and ground state.", "The gap in r²SCAN is typically 20 to 30% too narrow, by our tests."], "structure": {"cell": {"a": 7.322, "b": 6.57, "c": 12.871, "beta": 117.5}, "sites": [["La", "4e", 0.2381, 0.146, 0.4749], ["Al", "4e", 0.2153, 0.1056, 0.7308], ["Ge", "4e", 0.2062, 0.6557, 0.4482], ["Ge", "4e", 0.3019, 0.5927, 0.7174], ["O", "4e", 0.0029, 0.6661, 0.9112], ["O", "4e", 0.1647, 0.6784, 0.1874], ["O", "4e", 0.1991, 0.0513, 0.8623], ["O", "4e", 0.2273, 0.1123, 0.2759], ["O", "4e", 0.2442, 0.5069, 0.5717], ["O", "4e", 0.4053, 0.6812, 0.9749], ["O", "4e", 0.4312, 0.1239, 0.7019]], "relaxed_in": "r²SCAN", "starting_structure": "a calculated one from the Materials Project"}, "values": {"mean_charges_e": {"La": 2.26, "Al": 2.59, "Ge": 2.49, "O": -1.4}, "charges_of_unlike_sites_e": {"O1": -1.44, "O2": -1.42, "O3": -1.43, "O4": -1.41, "O5": -1.33, "O6": -1.33, "O7": -1.46}, "mean_basin_volumes_Å3": {"La": 17.4, "Al": 3.5, "Ge": 7.7, "O": 14.4}}, "ground_state": {"method": "r²SCAN", "program": "our DFT code", "energy_above_hull_meV_per_atom": 2, "magnetic_order": "none"}, "run_times": {"this_property": ["Our DFT code, r²SCAN single point with Bader charges (44 atoms, 80 k-points): 37 s on 16 vCPUs (AMD EPYC)."]}}